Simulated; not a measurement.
{"formula": "Rb2K3NpS6", "space_group": "C2/m", "property": "Bader charges", "method": {"name": "r²SCAN+rVV10, with Bader's analysis of the density", "program": "our DFT code", "known_error": "In our tests on over 100 crystals, our DFT code's and VASP's mean charges of an element differed by 0.01 e in the median, and by about 0.3 e at most, in perchlorates, where our DFT code's match a calculation with all the electrons."}, "notes": ["Sites are numbered by element in the order of the structure's list, and are given only where an element's atoms differ by 0.05 e or more.", "A Bader charge is not an oxidation state: in a salt it's usually smaller, and in an alloy it also counts how the atoms share the space.", "Our own script averages the atoms' charges, and gives any maximum of the density on a bond between two like atoms of a non-metal or metalloid to those atoms.", "The values leave out spin–orbit coupling.", "The remaining notes are on the crystal's structure and ground state.", "With spin–orbit coupling a gap in r²SCAN+rVV10 is usually too narrow, so it needn't be nearer the real one than the gap without."], "caution": "The crystal's structure or ground state is in some doubt; see the notes after the results.", "structure": {"cell": {"a": 7.861, "b": 13.361, "c": 7.354, "beta": 111.5}, "sites": [["Rb", "4g", 0, 0.1644, 0], ["K", "2c", 0, 0, 0.5], ["K", "4h", 0, 0.3242, 0.5], ["Np", "2b", 0, 0.5, 0], ["S", "4i", 0.3142, 0, 0.2104], ["S", "8j", 0.204, 0.3664, 0.215]], "relaxed_in": "r²SCAN+rVV10", "starting_structure": "a calculated one from the Alexandria database"}, "values": {"mean_charges_e": {"Rb": 0.8, "K": 0.82, "Np": 2.03, "S": -1.01}, "charges_of_unlike_sites_e": {"S1": -0.97, "S2": -1.03}, "mean_basin_volumes_Å3": {"Rb": 27.6, "K": 22.9, "Np": 16.8, "S": 36.2}}, "ground_state": {"method": "r²SCAN+rVV10", "program": "our DFT code", "energy_above_hull_meV_per_atom": 137, "magnetic_order": "none"}, "notes_on_the_results": {"notes": ["The remaining notes are on the crystal's structure and ground state.", "At its size, the gap in r²SCAN+rVV10 is typically 20 to 40% too narrow, by our tests, and can be under half the real one."]}, "run_times": {"this_property": ["Our DFT code, r²SCAN+rVV10 single point with Bader charges (12 atoms, 5×5×5 k-mesh): 11 s on 16 vCPUs (AMD EPYC)."]}}